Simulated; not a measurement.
{"formula": "Pb2MnI6", "space_group": "P-31m", "property": "magnetic ordering temperature, exchange couplings and magnons", "method": {"name": "r²SCAN+U+rVV10 (U = 1.7 eV on Mn) fit to collinear orders' energies, with a classical Monte Carlo", "program": "The DFT code and UppASD 6.0.2", "known_error": "On oxides and fluorides with a U it was mostly too low, and came within a quarter of the measured ordering temperature for 7 of 9 in our first test but only 1 of 11 in a second, where it gave 0.1 to 2 times the measured one, and it was far too high for a ferromagnetic iodide."}, "notes": ["These values belong to the calculated collinear order, which may well not be the real one, and another order would have others.", "The couplings are from the energies of collinear orders, with the relaxed crystal held. 10 runs were made, in cells of up to 36 atoms. The k-meshes have 9 to 18 points.", "The Curie–Weiss temperature is much rougher than an ordering temperature, and can have the wrong sign where couplings compete.", "With the same couplings, quantum spins S would have mean-field and Curie–Weiss temperatures (S + 1)/S times as large as these classical ones.", "With a U the couplings and magnons may still be too strong. Classical spins order too low, which can hide that in the temperature.", "The values leave out spin–orbit coupling.", "The remaining notes are on the crystal's structure and ground state.", "In our tests on five chlorides and bromides, the gap in r²SCAN with a U was up to 1.5 eV too narrow.", "With spin–orbit coupling a gap in r²SCAN+U+rVV10 is usually too narrow, so it needn't be nearer the real one than the gap without.", "r²SCAN+U+rVV10 can choose the wrong magnetic order, or give one to a crystal that really has none."], "caution": "Some of these results are doubtful; see the notes after them.", "values": {"neel_temperature_K": null}, "structure": {"cell": {"a": 7.722, "c": 6.983}, "sites": [["Pb", "2c", "1/3", "2/3", 0], ["Mn", "1a", 0, 0, 0], ["I", "6k", 0.3059, 0, 0.254]], "relaxed_in": "r²SCAN+U+rVV10 (U = 1.7 eV on Mn)", "starting_structure": "a guess, made by putting other elements into another crystal's structure, and relaxing or resizing it with learned potentials"}, "ground_state": {"method": "r²SCAN+U+rVV10", "program": "dft", "energy_above_hull_meV_per_atom": 13, "magnetic_order": "antiferromagnetic", "kind_of_order_is_decided_in_this_method": false}, "notes_on_the_results": {"notes": ["The fit is too poor for any of the figures below to be given as a value. Such a misfit comes from couplings of more than two spins, from orbitals that are filled differently in different orders, or from longer couplings than could be fitted.", "They are fitted to E = −Σ J e·e over pairs of unit vectors, so a positive J favours parallel spins. There are 2 couplings, out to 7.7 Å, which take in those of longer bonds. Of the couplings, 1 is too small to tell from none, and taken as none. The fit misses the energies by 0.10 meV per spin, where those energies span 0.62 meV per spin. The spins are Mn 5.0 μB, by the orders' net moments.", "The chief couplings in meV, each with the first atom's number of such neighbours and how their spins lie: Mn–Mn −0.24 (2 at 6.98 Å, opposed).", "All of one atom's couplings add up to: Mn +0.48 meV. In such a sum each counts as positive where it favours this order. In the model, parallel spins lie 0.48 meV per spin above this order, with the structure held.", "In the model this order is stable against every small turn, so no spiral, canting or other order lies lower.", "In a classical Monte Carlo (UppASD) it orders at 0.06 K, against 1.8 K in mean field. Its couplings of over a twentieth of the strongest join the spins only into chains. The Monte Carlo's figure then rests on what little holds the order together, and on the shape of the sample that was simulated, so it isn't given as a value. Whether and where the real crystal orders would also depend on quantum fluctuations and on the anisotropy, which is left out. The Curie–Weiss temperature is −1.8 K for these classical spins.", "Magnons, by UppASD's linear spin-wave theory without anisotropy: their band is 0.19 meV wide, and long waves travel at 0.20 km/s in the fastest direction. The long waves' speed in the slowest direction couldn't be settled.", "The remaining notes are on the crystal's structure and ground state.", "The magnetic order is undecided, since the lowest states are too close to rank with confidence.", "The ground state's band edges weren't searched for again with spin–orbit coupling, so its gap with that may be too wide."]}, "run_times": {"this_property": ["r²SCAN+U+rVV10 single point, 2 runs (18 atoms, 18 k-points, spin-polarised): 27 to 34 s each on 4 vCPUs (Intel Xeon).", "r²SCAN+U+rVV10 single point, 8 runs (spin-polarised): from 12 s (18 atoms, 18 k-points) to 41 s (36 atoms, 9 k-points) on 16 vCPUs (Intel Xeon), summing to 2.9 min.", "UppASD, classical Heisenberg Monte Carlo temperature scan with the model's ground state and spin waves (2 spins and 2 couplings per cell, supercells of some thousands of spins): 18 s on 16 vCPUs (AMD EPYC).", "Together these used 54 vCPU-minutes."]}}